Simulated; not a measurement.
{"formula": "TiGe2O6", "space_group": "C2/c", "property": "Bader charges", "method": {"name": "r²SCAN, with Bader's analysis of the density", "program": "our DFT code", "known_error": "In our tests on over 100 crystals, our DFT code's and VASP's mean charges of an element differed by 0.01 e in the median, and by about 0.3 e at most, in perchlorates, where our DFT code's match a calculation with all the electrons."}, "notes": ["Sites are numbered by element in the order of the structure's list, and are given only where an element's atoms differ by 0.05 e or more.", "A Bader charge is not an oxidation state: in a salt it's usually smaller, and in an alloy it also counts how the atoms share the space.", "Our own script averages the atoms' charges, and gives any maximum of the density on a bond between two like atoms of a non-metal or metalloid to those atoms.", "The remaining notes are on the crystal's structure and ground state.", "In a wide-gap oxide of Ti, V, Nb, Ta, Mo or W, the gap in r²SCAN is typically 0 to 15% below the measured edge of absorption, by our tests."], "structure": {"cell": {"a": 9.968, "b": 8.89, "c": 5.554, "beta": 109.84}, "sites": [["Ti", "4e", 0, 0.1019, 0.25], ["Ge", "8f", 0.2049, 0.4139, 0.2571], ["O", "8f", 0.1075, 0.0681, 0.6252], ["O", "8f", 0.1346, 0.4768, 0.9442], ["O", "8f", 0.1418, 0.23, 0.2448]], "relaxed_in": "r²SCAN", "starting_structure": "a calculated one from the Alexandria database"}, "values": {"mean_charges_e": {"Ti": 2.39, "Ge": 2.55, "O": -1.25}, "charges_of_unlike_sites_e": {"O1": -1.26, "O2": -1.27, "O3": -1.2}, "mean_basin_volumes_Å3": {"Ti": 7.1, "Ge": 7.5, "O": 15.5}}, "ground_state": {"method": "r²SCAN", "program": "our DFT code", "energy_above_hull_meV_per_atom": 51, "magnetic_order": "none"}, "run_times": {"this_property": ["Our DFT code, r²SCAN single point with Bader charges (18 atoms, 168 k-points): 9 s on 16 vCPUs (AMD EPYC)."]}}